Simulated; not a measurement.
{"subject": "A step of wet etching: the Hf–O bond of Hf(OH)₃–OY(OH)₂(H₂O), attacked in water by H₂O₂, keeping its O–O bond, with 3 further water molecules", "context": "The cluster is a free molecule that stands for one site of doped or mixed HfO₂, with no lattice to hold it. A metal starts with at most four neighbours here, fewer than it has in many solids, and so may react far more easily than its film. Its levels include its uptake of water, which is taken to be fast, so they aren't like for like with a nonmetal's. It can take up only the case's own few waters, which it shares with any second metal, so it may still have too few. The etchant is met in peroxide baths. Clusters and etchants are crossed systematically, so this needn't be a workable etch, and one step's rate isn't a film's etch rate.", "cluster_smiles": "[OH][Y]([OH])(<-[OH2])[O:2][Hf:1]([OH])([OH])[OH]", "etchant_smiles": "[OH:3]O", "numbered_atoms": "1 is the centre, 2 leaves it, and 3 or an atom like it attacks. Protons on N, O, S and halogens are free to move, so the names are of the starting forms.", "total_charge": 0, "method": {"search": "A learned potential (OrbMol-v2), with a correction for the solvent that we fitted to DFT, searched at random for the complexes, intermediates and saddles, with protons passing directly or by way of the other molecules. It kept only paths on which the named etchant breaks the named bond, though a water may bind the centre too, and which leave the cluster's other bonds whole. So an attack by another of the molecules, on another bond or on a capping group may be faster. It also left out structures with a further bridge to a metal, which can be much lower. Most of that search ran on a quicker network that we taught to copy the potential, which then refined the lowest. A second search tried more of the waters on each metal, and other ways of sharing them and their protons, at the minima and saddles of the likelier paths, and a third did so again at those that then seemed to decide the barrier. DFT converged those that seemed clearly lower, and ωB97M-V chose among them. B3LYP-D4 binds each of a metal's ligands about 10 kJ/mol more weakly than ωB97M-V. That, and its liking for H₃O⁺, were then allowed for in choosing those forms, the paths and the side wells. All structures are closed shells, so no path by way of radicals, or of the solid's own electrons and holes, was searched.", "structures_and_vibrations": "B3LYP-D4 in PySCF, in a C-PCM continuum of water with SMD's radii (but at least 2 Å for metals), then converged the lowest candidates, followed each saddle downhill to both its ends by relaxations in short steps, and gave the vibrations, by differences of its forces. Its basis is def2-SVP on H to F, and def2-TZVP on heavier atoms without the main groups' f functions, with diffuse functions on N, chalcogens and halogens. Every structure, vibration and energy here is from DFT or beyond. ", "energies": "Final energies are single points by PySCF, in the def2-TZVPD basis with density fitting, in SMD's continuum of water at 25 °C, with SMD18's radii for Br and I and at least 2 Å for each metal. Elements past Kr have def2's scalar-relativistic core potentials, and there is no other relativity, no spin–orbit coupling and no counterpoise correction. The second continuum is C-PCM, with 1.2 times the van der Waals radii (1.32 Å for H, and at least 2.4 Å for metals) and no surface tensions. The values in a vacuum are on the same structures. There most ions with two or more negative charges don't bind their last electrons, which only the basis holds in. CCSD(T) is a composite estimate of its basis limit in a vacuum, with ωB97M-V's solvation energy added: Hartree–Fock in quadruple zeta, MP2's correlation extrapolated from triple and quadruple zeta (both by PySCF), and Psi4's DLPNO-CCSD(T) less its local MP2 in triple zeta, with its normal cut-offs, but for a tight one on pairs and looser ones on triples. The bases are jun-cc-pV(n+d)Z for H, B to F and Al to Cl, cc-pwCVnZ for the d block, and aug-cc-pwCVnZ less its highest diffuse shell for the heavier p block, with core potentials from Cu on. The d block's outer cores and the heavier p block's d shells are correlated, and other cores are frozen. On 14 small reactions of ours, the local approximation was 0.014 eV (0.6% of their mean size) from canonical CCSD(T) on average, and at most 0.04 eV (3%), and bound every complex a little too weakly.", "charges_and_bond_orders": "Charges, Wiberg's bond orders (both in intrinsic atomic orbitals) and frontier levels are ωB97M-V's in SMD. Atoms are numbered by their lines in that point's own structure, and angles are in degrees.", "free_energies": "A free energy adds to each method's energy the zero-point and thermal terms of a rigid rotor and harmonic oscillator, with Grimme's free-rotor entropy for soft modes, at 1 mol/L. Each state is the lowest arrangement that was found for it, with no symmetry number or entropy of conformers, so values are for one bond. Changes of conformer and of hydrogen bonds, the moves of protons away from an intermediate's centre or within the reactants' and products' complexes, and a metal's uptake of water are all taken to be fast.", "barriers_and_rates": "The barrier is the largest rise in free energy along the path, from the separate reactants, their complex, or any intermediate that is reached before that rise's top. B3LYP-D4, with estimated thermal terms, judges which minima off the path are so reached. But where such a minimum seemed deep enough to raise the barrier, and its way in lay within about 30 kJ/mol of that top, ωB97M-V at 25 °C settles it for all methods. Every method's barrier is along the path that is lowest by ωB97M-V, which needn't be its own lowest. Rates are Eyring's, with no tunnelling or recrossing. The continuum is that of pure water at 25 °C at every temperature, which is a rough stand-in for a hot or concentrated bath, and its own entropy is counted in the energy. Bringing molecules together costs a gas's entropy here, so a barrier from the separate reactants probably grows too fast with temperature, by roughly 15 kJ/mol in 100 K, and these rates give no reliable activation energy."}, "known_errors": "These calculations missed their check against measurements, in every method. On 31 measured rates of molecules in water, ωB97M-V's barriers are 13 kJ/mol (17%) off on average, which is over a hundredfold in rate. It orders 49 of 53 clearly different pairs of molecules' rates rightly, but its differences are about as far off as the measured ones are large. Against 19 etch rates of Si, Ge and their compounds, each taken as one site's barrier, it's 27 kJ/mol (30%) off, and orders only 16 of 21 clear pairs rightly, so it doesn't predict selectivities. Its 22 activation energies are 30 kJ/mol (51%) too low on average. No molecule tested an oxidation, fluoride's attack on Si, or any bond of Si or Ge but Si–O, and nothing tested HfO₂, ZrO₂, a low-k film or any III–V compound but AlN. For metals, ωB97M-V's barriers are 15 kJ/mol (29%) too low on average for eight exchanges on dissolved Al and Ga. Against nine etch rates of metals' oxides they are 44 (54%) too low, and order only 8 of 14 clear pairs rightly. In our own tests, three new searches in place of the one, with an earlier and less thorough way of following them up, moved 102 barriers by 4 kJ/mol (6%) on average, 13 of them by over 10, and by at most 26. Converging and vibrating the structures again in a triple-zeta basis on every atom moved 21 smaller cases' barriers by 1.2 kJ/mol (1.4%) on average, and by at most 4. The forces leave out the grid's response. Adding it, on a finer grid, moved 34 structures' free energies by 0.3 kJ/mol on average (0.4% of a typical barrier), and by at most 3.", "separate_reactants": {"about": "The zero of every level is the cluster alone at 1 mol/L, and the etchant together with its waters at 1 mol/L, each in the continuum. Its metal has taken up no more water there, so the other levels include any that it then binds.", "cluster": {"centre": "Hf6", "centre's_charge": 1.82, "centre's_neighbours": [{"atoms": "Hf6–O5", "group": "O(Y), which leaves", "length_ang": 1.913, "bond_order": 1.13, "charge": -0.88, "hydrogen_bonds_accepted": 0}, {"atoms": "Hf6–O7", "group": "OH", "length_ang": 2.011, "bond_order": 0.83, "charge": -0.89, "hydrogen_bonds_accepted": 0, "angle_from_the_leaving_atom": 111}, {"atoms": "Hf6–O8", "group": "OH", "length_ang": 2.039, "bond_order": 0.72, "charge": -0.85, "hydrogen_bonds_accepted": 1, "angle_from_the_leaving_atom": 103}, {"atoms": "Hf6–O9", "group": "OH", "length_ang": 2.008, "bond_order": 0.83, "charge": -0.89, "hydrogen_bonds_accepted": 0, "angle_from_the_leaving_atom": 112}], "highest_filled_eV": -10.388, "lowest_empty_eV": 0.471}, "etchant_with_its_waters": {"molecules": "H₂O₂ + 3 H₂O", "highest_filled_eV": -10.452}}, "mechanism": "binding first: the metal takes a new group, beside its waters or in place of one, and the bond breaks afterwards", "lowest_path_found": [{"point": "the reactants' complex", "molecules": "HfYH₁₃O₁₀ + H₂O₂", "free_energy_at_25_C_kJ_per_mol": {"ωB97M-V": -106.3, "PBE0-D3(BJ)": -88.7, "r²SCAN-D4": -106.0, "LC-ωPBE-D3(BJ)": -104.6, "ωB97M-V in C-PCM": -135.3}, "energy_without_thermal_terms_by_ωB97M-V_kJ_per_mol": -182.8, "centre": "Hf6", "centre's_charge": 1.72, "centre's_neighbours": [{"atoms": "Hf6–O5", "group": "OH(Y), which leaves", "length_ang": 2.173, "bond_order": 0.48, "charge": -0.83, "hydrogen_bonds_accepted": 0}, {"atoms": "Hf6–O7", "group": "OH", "length_ang": 2.021, "bond_order": 0.82, "charge": -0.88, "hydrogen_bonds_accepted": 0, "angle_from_the_leaving_atom": 92}, {"atoms": "Hf6–O8", "group": "OH", "length_ang": 2.114, "bond_order": 0.59, "charge": -0.88, "hydrogen_bonds_accepted": 1, "angle_from_the_leaving_atom": 86}, {"atoms": "Hf6–O9", "group": "OH", "length_ang": 2.038, "bond_order": 0.79, "charge": -0.9, "hydrogen_bonds_accepted": 0, "angle_from_the_leaving_atom": 173}, {"atoms": "Hf6–O13", "group": "OH", "length_ang": 2.113, "bond_order": 0.6, "charge": -0.86, "hydrogen_bonds_accepted": 1, "angle_from_the_leaving_atom": 81}, {"atoms": "Hf6–O14", "group": "OH₂", "length_ang": 2.317, "bond_order": 0.31, "charge": -0.73, "hydrogen_bonds_accepted": 0, "angle_from_the_leaving_atom": 90}]}, {"point": "saddle 1", "what": "Between the two ends of its descents, Hf6–O10 forms and H23 moves from O10 to O1.", "unstable_mode_per_cm": "54i", "that_mode_mostly_changes": ["Hf6–O10"], "free_energy_at_25_C_kJ_per_mol": {"ωB97M-V": -91.2, "PBE0-D3(BJ)": -71.5, "r²SCAN-D4": -91.1, "LC-ωPBE-D3(BJ)": -87.1, "ωB97M-V in C-PCM": -134.7}, "energy_without_thermal_terms_by_ωB97M-V_kJ_per_mol": -155.8, "centre": "Hf6", "centre's_charge": 1.78, "centre's_neighbours": [{"atoms": "Hf6–O5", "group": "OH(Y), which leaves", "length_ang": 2.128, "bond_order": 0.55, "charge": -0.82, "hydrogen_bonds_accepted": 0}, {"atoms": "Hf6–O7", "group": "OH", "length_ang": 2.02, "bond_order": 0.82, "charge": -0.89, "hydrogen_bonds_accepted": 0, "angle_from_the_leaving_atom": 156}, {"atoms": "Hf6–O8", "group": "OH", "length_ang": 1.997, "bond_order": 0.87, "charge": -0.87, "hydrogen_bonds_accepted": 0, "angle_from_the_leaving_atom": 100}, {"atoms": "Hf6–O9", "group": "OH", "length_ang": 2.078, "bond_order": 0.65, "charge": -0.85, "hydrogen_bonds_accepted": 1, "angle_from_the_leaving_atom": 84}, {"atoms": "Hf6–O10", "group": "OH(O)", "length_ang": 3.406, "bond_order": 0.04, "charge": -0.47, "hydrogen_bonds_accepted": 0}, {"atoms": "Hf6–O13", "group": "OH", "length_ang": 2.1, "bond_order": 0.61, "charge": -0.88, "hydrogen_bonds_accepted": 1, "angle_from_the_leaving_atom": 81}], "other_changing_bonds": [{"atoms": "O1–H23", "length_ang": 1.547, "bond_order": 0.18}, {"atoms": "O10–H23", "length_ang": 1.028, "bond_order": 0.66}]}, {"point": "intermediate 1", "what": "an intermediate with the bond whole, and a new group other than water on the metal", "molecules": "HfYH₁₅O₁₂", "free_energy_at_25_C_kJ_per_mol": {"ωB97M-V": -131.1, "PBE0-D3(BJ)": -102.3, "r²SCAN-D4": -126.6, "LC-ωPBE-D3(BJ)": -124.3, "ωB97M-V in C-PCM": -176.8}, "energy_without_thermal_terms_by_ωB97M-V_kJ_per_mol": -196.3, "centre": "Hf6", "centre's_charge": 1.68, "centre's_neighbours": [{"atoms": "Hf6–O5", "group": "OH(Y), which leaves", "length_ang": 2.181, "bond_order": 0.47, "charge": -0.82, "hydrogen_bonds_accepted": 0}, {"atoms": "Hf6–O7", "group": "OH", "length_ang": 2.039, "bond_order": 0.78, "charge": -0.9, "hydrogen_bonds_accepted": 0, "angle_from_the_leaving_atom": 92}, {"atoms": "Hf6–O8", "group": "OH", "length_ang": 2.111, "bond_order": 0.61, "charge": -0.86, "hydrogen_bonds_accepted": 1, "angle_from_the_leaving_atom": 84}, {"atoms": "Hf6–O9", "group": "OH", "length_ang": 2.054, "bond_order": 0.76, "charge": -0.91, "hydrogen_bonds_accepted": 0, "angle_from_the_leaving_atom": 174}, {"atoms": "Hf6–O10", "group": "O(O)", "length_ang": 2.215, "bond_order": 0.44, "charge": -0.53, "hydrogen_bonds_accepted": 1, "angle_from_the_leaving_atom": 83}, {"atoms": "Hf6–O13", "group": "OH", "length_ang": 2.123, "bond_order": 0.59, "charge": -0.91, "hydrogen_bonds_accepted": 1, "angle_from_the_leaving_atom": 87}], "imaginary_modes_counted_as_real_per_cm": ["26i"]}, {"point": "saddle 2", "what": "Between the two ends of its descents, Hf6–O11 goes from 2.27 to 2.10 Å, H28 moves from O11 to O12 and H29 moves from O12 to O14.", "unstable_mode_per_cm": "972i", "that_mode_mostly_changes": ["O12–H28", "O11–H28", "O14–H29", "O12–H29"], "free_energy_at_25_C_kJ_per_mol": {"ωB97M-V": -113.0, "PBE0-D3(BJ)": -97.9, "r²SCAN-D4": -124.7, "LC-ωPBE-D3(BJ)": -111.3, "ωB97M-V in C-PCM": -161.7}, "energy_without_thermal_terms_by_ωB97M-V_kJ_per_mol": -163.4, "centre": "Hf6", "centre's_charge": 1.73, "centre's_neighbours": [{"atoms": "Hf6–O5", "group": "OH(Y), which leaves", "length_ang": 2.148, "bond_order": 0.51, "charge": -0.83, "hydrogen_bonds_accepted": 0}, {"atoms": "Hf6–O7", "group": "OH", "length_ang": 2.06, "bond_order": 0.73, "charge": -0.93, "hydrogen_bonds_accepted": 0, "angle_from_the_leaving_atom": 83}, {"atoms": "Hf6–O8", "group": "OH", "length_ang": 2.036, "bond_order": 0.8, "charge": -0.89, "hydrogen_bonds_accepted": 0, "angle_from_the_leaving_atom": 171}, {"atoms": "Hf6–O9", "group": "OH", "length_ang": 2.077, "bond_order": 0.65, "charge": -0.86, "hydrogen_bonds_accepted": 1, "angle_from_the_leaving_atom": 83}, {"atoms": "Hf6–O10", "group": "O(O)", "length_ang": 2.119, "bond_order": 0.5, "charge": -0.53, "hydrogen_bonds_accepted": 1, "angle_from_the_leaving_atom": 95}, {"atoms": "Hf6–O11", "group": "OH(O)", "length_ang": 2.185, "bond_order": 0.4, "charge": -0.46, "hydrogen_bonds_accepted": 0, "angle_from_the_leaving_atom": 90}], "other_changing_bonds": [{"atoms": "O11–H28", "length_ang": 1.184, "bond_order": 0.44}, {"atoms": "O12–H28", "length_ang": 1.234, "bond_order": 0.4}, {"atoms": "O12–H29", "length_ang": 1.141, "bond_order": 0.49}, {"atoms": "O14–H29", "length_ang": 1.293, "bond_order": 0.35}]}, {"point": "intermediate 2", "what": "an intermediate with the bond whole, and a new group other than water on the metal", "molecules": "HfYH₁₃O₁₁ + H₂O", "free_energy_at_25_C_kJ_per_mol": {"ωB97M-V": -137.8, "PBE0-D3(BJ)": -116.4, "r²SCAN-D4": -139.7, "LC-ωPBE-D3(BJ)": -131.5, "ωB97M-V in C-PCM": -179.4}, "energy_without_thermal_terms_by_ωB97M-V_kJ_per_mol": -200.7, "centre": "Hf6", "centre's_charge": 1.71, "centre's_neighbours": [{"atoms": "Hf6–O5", "group": "OH(Y), which leaves", "length_ang": 2.17, "bond_order": 0.48, "charge": -0.82, "hydrogen_bonds_accepted": 0}, {"atoms": "Hf6–O7", "group": "OH", "length_ang": 2.073, "bond_order": 0.7, "charge": -0.94, "hydrogen_bonds_accepted": 0, "angle_from_the_leaving_atom": 82}, {"atoms": "Hf6–O8", "group": "OH", "length_ang": 2.041, "bond_order": 0.78, "charge": -0.9, "hydrogen_bonds_accepted": 0, "angle_from_the_leaving_atom": 166}, {"atoms": "Hf6–O9", "group": "OH", "length_ang": 2.108, "bond_order": 0.59, "charge": -0.87, "hydrogen_bonds_accepted": 1, "angle_from_the_leaving_atom": 82}, {"atoms": "Hf6–O10", "group": "O(O)", "length_ang": 2.113, "bond_order": 0.51, "charge": -0.55, "hydrogen_bonds_accepted": 1, "angle_from_the_leaving_atom": 96}, {"atoms": "Hf6–O11", "group": "O(O)", "length_ang": 2.096, "bond_order": 0.55, "charge": -0.55, "hydrogen_bonds_accepted": 1, "angle_from_the_leaving_atom": 94}]}, {"point": "saddle 3", "what": "Between the two ends of its descents, Hf6–O5 breaks.", "unstable_mode_per_cm": "64i", "that_mode_mostly_changes": ["O5–Hf6"], "free_energy_at_25_C_kJ_per_mol": {"ωB97M-V": -76.5, "PBE0-D3(BJ)": -55.8, "r²SCAN-D4": -82.1, "LC-ωPBE-D3(BJ)": -70.4, "ωB97M-V in C-PCM": -112.6}, "energy_without_thermal_terms_by_ωB97M-V_kJ_per_mol": -137.4, "centre": "Hf6", "centre's_charge": 1.7, "centre's_neighbours": [{"atoms": "Hf6–O5", "group": "OH(Y), which leaves", "length_ang": 3.215, "bond_order": 0.06, "charge": -0.85, "hydrogen_bonds_accepted": 1}, {"atoms": "Hf6–O7", "group": "OH", "length_ang": 2.059, "bond_order": 0.73, "charge": -0.92, "hydrogen_bonds_accepted": 0, "angle_from_the_leaving_atom": 77}, {"atoms": "Hf6–O8", "group": "OH", "length_ang": 2.019, "bond_order": 0.83, "charge": -0.88, "hydrogen_bonds_accepted": 0, "angle_from_the_leaving_atom": 151}, {"atoms": "Hf6–O9", "group": "OH", "length_ang": 2.121, "bond_order": 0.57, "charge": -0.88, "hydrogen_bonds_accepted": 1, "angle_from_the_leaving_atom": 80}, {"atoms": "Hf6–O10", "group": "O(O)", "length_ang": 2.077, "bond_order": 0.61, "charge": -0.58, "hydrogen_bonds_accepted": 0, "angle_from_the_leaving_atom": 118}, {"atoms": "Hf6–O11", "group": "O(O)", "length_ang": 2.094, "bond_order": 0.53, "charge": -0.56, "hydrogen_bonds_accepted": 1, "angle_from_the_leaving_atom": 77}, {"atoms": "Hf6–O12", "group": "OH₂", "length_ang": 2.306, "bond_order": 0.32, "charge": -0.76, "hydrogen_bonds_accepted": 0, "angle_from_the_leaving_atom": 51}], "other_imaginary_modes_counted_as_real_per_cm": ["49i"]}, {"point": "the products' complex", "molecules": "YH₁₀O₆⁺ + HfH₅O₆⁻", "free_energy_at_25_C_kJ_per_mol": {"ωB97M-V": -102.9, "PBE0-D3(BJ)": -82.5, "r²SCAN-D4": -106.7, "LC-ωPBE-D3(BJ)": -97.9, "ωB97M-V in C-PCM": -144.4}, "energy_without_thermal_terms_by_ωB97M-V_kJ_per_mol": -151.1, "centre": "Hf6", "centre's_charge": 1.72, "centre's_neighbours": [{"atoms": "Hf6–O5", "group": "OH₂(Y), which leaves", "length_ang": 6.516, "bond_order": 0, "charge": -0.69, "hydrogen_bonds_accepted": 0}, {"atoms": "Hf6–O7", "group": "OH", "length_ang": 2.107, "bond_order": 0.59, "charge": -0.89, "hydrogen_bonds_accepted": 1}, {"atoms": "Hf6–O8", "group": "OH", "length_ang": 2.055, "bond_order": 0.73, "charge": -0.93, "hydrogen_bonds_accepted": 0}, {"atoms": "Hf6–O9", "group": "OH₂", "length_ang": 2.245, "bond_order": 0.38, "charge": -0.75, "hydrogen_bonds_accepted": 0}, {"atoms": "Hf6–O10", "group": "O(O)", "length_ang": 2.106, "bond_order": 0.52, "charge": -0.55, "hydrogen_bonds_accepted": 1}, {"atoms": "Hf6–O11", "group": "O(O)", "length_ang": 2.071, "bond_order": 0.61, "charge": -0.59, "hydrogen_bonds_accepted": 0}, {"atoms": "Hf6–O12", "group": "OH", "length_ang": 2.039, "bond_order": 0.78, "charge": -0.9, "hydrogen_bonds_accepted": 0}]}], "barrier": {"at_25_C_kJ_per_mol": {"ωB97M-V": 61.4, "PBE0-D3(BJ)": 60.7, "r²SCAN-D4": 57.5, "LC-ωPBE-D3(BJ)": 61.0, "ωB97M-V in C-PCM": 66.8}, "range_over_the_methods_kJ_per_mol": 9.3, "that_range_as_percent_of_ωB97M-V's_barrier": 15, "by_ωB97M-V_it_runs": "from intermediate 2 to saddle 3", "its_parts_by_ωB97M-V_kJ_per_mol": {"energy_in_a_vacuum": 142.2, "the_continuum": -78.9, "zero_point_energy": -3.3, "thermal_enthalpy": -1.1, "minus_T_times_entropy": 2.3}, "the_same_rise_by_the_structures'_B3LYP-D4_kJ_per_mol": 63.8}, "rates": [{"celsius": 25, "barrier_by_ωB97M-V_kJ_per_mol": 61.4, "log10_of_the_rate_per_second_with_1_mol_per_L_of_etchant": {"ωB97M-V": 2.0, "PBE0-D3(BJ)": 2.2, "r²SCAN-D4": 2.7, "LC-ωPBE-D3(BJ)": 2.1, "ωB97M-V in C-PCM": 1.1}}, {"celsius": 80, "barrier_by_ωB97M-V_kJ_per_mol": 61.8, "log10_of_the_rate_per_second_with_1_mol_per_L_of_etchant": {"ωB97M-V": 3.7, "PBE0-D3(BJ)": 3.8, "r²SCAN-D4": 4.3, "LC-ωPBE-D3(BJ)": 3.8, "ωB97M-V in C-PCM": 2.9}}], "another_path": {"mechanism": "binding first: the metal takes a new group, beside its waters or in place of one, and the bond breaks afterwards", "points": ["the reactants' complex", "saddle 1", "intermediate 1", "saddle 2", "intermediate 2", {"point": "saddle 4", "what": "Between the two ends of its descents, H24 moves from O14 to O12 and H25 moves from O12 to O5.", "unstable_mode_per_cm": "1119i", "that_mode_mostly_changes": ["O12–H25", "O14–H24", "O5–H25", "O12–H24"], "free_energy_at_25_C_kJ_per_mol": {"PBE0-D3(BJ)": -66.3, "r²SCAN-D4": -95.4, "LC-ωPBE-D3(BJ)": -74.9, "ωB97M-V in C-PCM": -98.3}, "energy_without_thermal_terms_by_ωB97M-V_kJ_per_mol": -140.1, "centre": "Hf6", "centre's_charge": 1.75, "centre's_neighbours": [{"atoms": "Hf6–O5", "group": "OH₂(Y), which leaves", "length_ang": 2.288, "bond_order": 0.33, "charge": -0.73, "hydrogen_bonds_accepted": 0}, {"atoms": "Hf6–O7", "group": "OH", "length_ang": 2.036, "bond_order": 0.8, "charge": -0.89, "hydrogen_bonds_accepted": 0, "angle_from_the_leaving_atom": 166}, {"atoms": "Hf6–O8", "group": "OH", "length_ang": 2.081, "bond_order": 0.64, "charge": -0.87, "hydrogen_bonds_accepted": 1, "angle_from_the_leaving_atom": 77}, {"atoms": "Hf6–O9", "group": "OH", "length_ang": 2.045, "bond_order": 0.76, "charge": -0.91, "hydrogen_bonds_accepted": 0, "angle_from_the_leaving_atom": 83}, {"atoms": "Hf6–O10", "group": "O(O)", "length_ang": 2.11, "bond_order": 0.52, "charge": -0.55, "hydrogen_bonds_accepted": 1, "angle_from_the_leaving_atom": 83}, {"atoms": "Hf6–O11", "group": "O(O)", "length_ang": 2.106, "bond_order": 0.52, "charge": -0.55, "hydrogen_bonds_accepted": 1, "angle_from_the_leaving_atom": 101}], "other_changing_bonds": [{"atoms": "O5–H25", "length_ang": 1.175, "bond_order": 0.44}, {"atoms": "O12–H24", "length_ang": 1.153, "bond_order": 0.48}, {"atoms": "O12–H25", "length_ang": 1.255, "bond_order": 0.39}, {"atoms": "O14–H24", "length_ang": 1.284, "bond_order": 0.36}]}, {"point": "intermediate 3", "what": "an intermediate with the bond whole, and a new group other than water on the metal", "molecules": "HfYH₁₃O₁₁ + H₂O", "free_energy_at_25_C_kJ_per_mol": {"ωB97M-V": -78.0, "PBE0-D3(BJ)": -61.2, "r²SCAN-D4": -86.3, "LC-ωPBE-D3(BJ)": -70.9, "ωB97M-V in C-PCM": -100.2}, "energy_without_thermal_terms_by_ωB97M-V_kJ_per_mol": -157.3, "centre": "Hf6", "centre's_charge": 1.75, "centre's_neighbours": [{"atoms": "Hf6–O5", "group": "OH₂(Y), which leaves", "length_ang": 2.384, "bond_order": 0.25, "charge": -0.67, "hydrogen_bonds_accepted": 0}, {"atoms": "Hf6–O7", "group": "OH", "length_ang": 2.016, "bond_order": 0.84, "charge": -0.87, "hydrogen_bonds_accepted": 0, "angle_from_the_leaving_atom": 165}, {"atoms": "Hf6–O8", "group": "OH", "length_ang": 2.078, "bond_order": 0.65, "charge": -0.87, "hydrogen_bonds_accepted": 1, "angle_from_the_leaving_atom": 74}, {"atoms": "Hf6–O9", "group": "OH", "length_ang": 2.038, "bond_order": 0.77, "charge": -0.91, "hydrogen_bonds_accepted": 0, "angle_from_the_leaving_atom": 82}, {"atoms": "Hf6–O10", "group": "O(O)", "length_ang": 2.105, "bond_order": 0.53, "charge": -0.54, "hydrogen_bonds_accepted": 1, "angle_from_the_leaving_atom": 81}, {"atoms": "Hf6–O11", "group": "O(O)", "length_ang": 2.094, "bond_order": 0.54, "charge": -0.55, "hydrogen_bonds_accepted": 1, "angle_from_the_leaving_atom": 97}]}, {"point": "saddle 5", "what": "Between the two ends of its descents, Hf6–O5 breaks.", "unstable_mode_per_cm": "112i", "that_mode_mostly_changes": ["O5–Hf6"], "free_energy_at_25_C_kJ_per_mol": {"ωB97M-V": -71.4, "PBE0-D3(BJ)": -57.4, "r²SCAN-D4": -79.8, "LC-ωPBE-D3(BJ)": -63.9, "ωB97M-V in C-PCM": -113.4}, "energy_without_thermal_terms_by_ωB97M-V_kJ_per_mol": -138.5, "centre": "Hf6", "centre's_charge": 1.75, "centre's_neighbours": [{"atoms": "Hf6–O5", "group": "OH₂(Y), which leaves", "length_ang": 2.911, "bond_order": 0.08, "charge": -0.7, "hydrogen_bonds_accepted": 0}, {"atoms": "Hf6–O7", "group": "OH", "length_ang": 1.998, "bond_order": 0.88, "charge": -0.86, "hydrogen_bonds_accepted": 0, "angle_from_the_leaving_atom": 169}, {"atoms": "Hf6–O8", "group": "OH", "length_ang": 2.047, "bond_order": 0.71, "charge": -0.91, "hydrogen_bonds_accepted": 1, "angle_from_the_leaving_atom": 65}, {"atoms": "Hf6–O9", "group": "OH", "length_ang": 2.005, "bond_order": 0.85, "charge": -0.89, "hydrogen_bonds_accepted": 0, "angle_from_the_leaving_atom": 75}, {"atoms": "Hf6–O10", "group": "O(O)", "length_ang": 2.1, "bond_order": 0.53, "charge": -0.54, "hydrogen_bonds_accepted": 1, "angle_from_the_leaving_atom": 79}, {"atoms": "Hf6–O11", "group": "O(O)", "length_ang": 2.09, "bond_order": 0.55, "charge": -0.54, "hydrogen_bonds_accepted": 1, "angle_from_the_leaving_atom": 86}]}, "the products' complex"], "barrier_at_25_C_kJ_per_mol": {"ωB97M-V": 66.5, "PBE0-D3(BJ)": 59.0, "r²SCAN-D4": 59.9, "LC-ωPBE-D3(BJ)": 67.6, "ωB97M-V in C-PCM": 81.1}}, "other_minima": [{"point": "intermediate 4", "what": "an intermediate with the bond whole, and a new group other than water on the metal", "molecules": "HfYH₁₃O₁₁ + H₂O", "free_energy_at_25_C_kJ_per_mol": {"ωB97M-V": -106.7, "PBE0-D3(BJ)": -90.5, "r²SCAN-D4": -108.9, "LC-ωPBE-D3(BJ)": -105.1, "ωB97M-V in C-PCM": -144.8}, "energy_without_thermal_terms_by_ωB97M-V_kJ_per_mol": -173.0, "centre": "Hf6", "centre's_charge": 1.71, "centre's_neighbours": [{"atoms": "Hf6–O5", "group": "OH(Y), which leaves", "length_ang": 2.165, "bond_order": 0.49, "charge": -0.83, "hydrogen_bonds_accepted": 0}, {"atoms": "Hf6–O7", "group": "OH", "length_ang": 2.017, "bond_order": 0.83, "charge": -0.88, "hydrogen_bonds_accepted": 0, "angle_from_the_leaving_atom": 93}, {"atoms": "Hf6–O8", "group": "OH", "length_ang": 2.084, "bond_order": 0.64, "charge": -0.85, "hydrogen_bonds_accepted": 1, "angle_from_the_leaving_atom": 85}, {"atoms": "Hf6–O9", "group": "OH", "length_ang": 2.026, "bond_order": 0.82, "charge": -0.88, "hydrogen_bonds_accepted": 0, "angle_from_the_leaving_atom": 173}, {"atoms": "Hf6–O10", "group": "OH(O)", "length_ang": 2.385, "bond_order": 0.28, "charge": -0.41, "hydrogen_bonds_accepted": 0, "angle_from_the_leaving_atom": 88}, {"atoms": "Hf6–O13", "group": "OH", "length_ang": 2.134, "bond_order": 0.54, "charge": -0.85, "hydrogen_bonds_accepted": 2, "angle_from_the_leaving_atom": 83}]}], "net_reaction": {"about": "That bond's reaction with the neutral reagent, between separate molecules in the continuum with no explicit water, each at 1 mol/L but for water, which is pure. Against eight measured equilibria, ωB97M-V's net reactions are 28 kJ/mol (109%) too favourable for the four in which HF replaces a borate's OH, and 6 (47%) off on average for the rest.", "smiles": "OO + [OH][Y]([OH])(<-[OH2])[O][Hf]([OH])([OH])[OH] >> O[O][Hf]([OH])([OH])[OH] + [OH][Y]([OH])([OH])<-[OH2]", "free_energy_at_25_C_kJ_per_mol": {"ωB97M-V": 8.5, "PBE0-D3(BJ)": 16.3, "r²SCAN-D4": 8.4, "LC-ωPBE-D3(BJ)": 13.3, "CCSD(T)": 11.9, "ωB97M-V in C-PCM": 12.5}, "energy_without_thermal_terms_by_ωB97M-V_kJ_per_mol": 29.6}, "other_saddles_or_held_points": {"about": "These are the structures' own B3LYP-D4 energies, with no thermal terms, above the reactants' complex. None is on the paths above.", "list": [{"between": ["intermediate 4", "intermediate 1"], "is_a_saddle": true, "energy_kJ_per_mol": 11.0, "changing_bonds_ang": ["O–H 1.26", "O–H 1.17"]}, {"between": ["the reactants' complex", "intermediate 4"], "is_a_saddle": false, "energy_kJ_per_mol": 24.5, "changing_bonds_ang": ["Hf–O 3.34"]}, {"between": ["an intermediate with the bond whole, and a new group other than water on the metal", "an intermediate with the bond whole, and a new group other than water on the metal"], "is_a_saddle": true, "energy_kJ_per_mol": 49.7, "changing_bonds_ang": ["Hf–O 2.40", "O–H 1.17", "O–H 1.26"]}, {"between": ["intermediate 3", "intermediate 1"], "is_a_saddle": true, "energy_kJ_per_mol": 51.3, "changing_bonds_ang": ["O–H 1.09", "Hf–O 2.27", "O–H 1.08", "O–H 1.41", "O–H 1.38"]}, {"between": ["the products' complex", "intermediate 1"], "is_a_saddle": true, "energy_kJ_per_mol": 53.9, "changing_bonds_ang": ["O–Hf 3.17"]}, {"between": ["the reactants' complex", "an intermediate with the bond whole, and a new group other than water on the metal"], "is_a_saddle": true, "energy_kJ_per_mol": 60.6, "changing_bonds_ang": ["Hf–O 3.24"]}, {"between": ["intermediate 4", "an intermediate with the bond whole, and a new group other than water on the metal"], "is_a_saddle": true, "energy_kJ_per_mol": 64.6, "changing_bonds_ang": ["O–H 1.23", "O–H 1.60", "O–H 1.20"]}, {"between": ["intermediate 1", "an intermediate with the bond whole, and a new group other than water on the metal"], "is_a_saddle": true, "energy_kJ_per_mol": 70.6, "changing_bonds_ang": ["O–H 1.16", "O–H 1.28", "O–H 1.48", "O–H 1.05"]}]}, "starts_in_the_search": 7741, "series": ["Hf(OH)₃ bound to a metal through O, in which what changes is the group that leaves", "Hf(OH)₃–OY(OH)₂(H₂O) with each etchant"], "structures_ang": {"the separate cluster": ["O -1.178 2.904 -1.616", "Y -1.420 0.974 -0.730", "O -3.422 0.674 -0.019", "O -0.584 -0.833 -1.986", "O -0.055 0.653 0.905", "Hf 1.293 -0.654 1.271", "O 3.060 0.220 1.667", "O 1.362 -1.719 -0.466", "O 0.798 -1.806 2.838", "H -0.500 3.577 -1.472", "H -4.182 1.254 -0.157", "H 0.195 -1.253 -1.506", "H -0.315 -0.702 -2.908", "H 3.261 1.152 1.500", "H 1.769 -2.592 -0.559", "H -0.083 -1.849 3.236"], "the reactants' complex": ["O -1.981 0.417 -1.048", "Y -0.223 1.734 -1.159", "O -0.261 3.469 -2.387", "O 0.922 0.340 -2.665", "O 1.098 0.706 0.377", "Hf 1.265 -1.437 0.695", "O 3.054 -1.228 1.612", "O 2.008 -1.542 -1.281", "O 1.174 -3.439 1.068", "O -2.950 0.231 1.408", "O -1.899 0.817 2.206", "O -0.974 2.867 0.789", "O -0.085 -0.990 2.258", "O -0.675 -1.769 -0.527", "H -2.677 0.347 -1.717", "H 0.222 4.280 -2.585", "H 1.408 -0.421 -2.182", "H 1.543 0.719 -3.304", "H 3.516 -1.949 2.061", "H 2.971 -1.548 -1.369", "H 0.384 -3.994 1.075", "H -1.176 0.083 2.238", "H -2.610 0.333 0.462", "H -1.654 3.551 0.688", "H -1.354 2.172 1.400", "H 1.108 1.202 1.210", "H -0.374 -1.736 2.802", "H -0.533 -2.251 -1.356", "H -1.248 -0.964 -0.765"], "saddle 1": ["O -0.849 -0.055 -2.271", "Y -0.445 1.606 -0.879", "O -1.251 3.294 -1.922", "O 1.818 1.446 -1.577", "O 0.327 0.339 0.923", "Hf 1.269 -1.566 1.026", "O 1.529 -3.522 0.595", "O 2.643 -1.195 2.426", "O 2.133 -0.987 -0.773", "O -1.481 -2.139 -0.900", "O -2.318 -1.690 0.193", "O -2.511 1.009 0.177", "O -0.518 -2.042 2.021", "O 0.193 3.295 0.766", "H -1.488 0.048 -2.989", "H -1.449 4.227 -1.777", "H 2.061 0.498 -1.297", "H 2.460 2.033 -1.150", "H 0.891 -4.238 0.488", "H 3.182 -1.885 2.840", "H 2.271 -1.630 -1.481", "H -1.689 -1.822 0.981", "H -1.261 -1.281 -1.422", "H -3.327 1.308 -0.253", "H -2.546 0.014 0.181", "H -0.201 0.536 1.712", "H -0.587 -2.946 2.360", "H 0.846 3.110 1.458", "H 0.295 4.234 0.544"], "intermediate 1": ["O -1.594 -0.556 -1.438", "Y -0.672 1.550 -0.716", "O -0.240 3.602 -0.602", "O 0.878 0.881 -2.358", "O 0.850 0.754 0.745", "Hf 1.573 -1.295 0.932", "O 3.435 -0.653 1.460", "O 1.795 -1.192 -1.164", "O 2.096 -3.281 0.974", "O -0.550 -1.798 0.550", "O -1.444 -1.510 1.665", "O -2.150 1.010 1.067", "O 0.798 -1.254 2.909", "O -2.549 2.176 -2.089", "H -1.220 -1.160 -0.708", "H -0.247 4.549 -0.773", "H 1.314 0.036 -1.971", "H 1.597 1.500 -2.557", "H 3.702 -0.280 2.310", "H 1.984 -1.985 -1.683", "H 1.471 -3.992 0.780", "H -0.759 -1.416 2.400", "H -1.258 -0.903 -2.278", "H -3.102 1.063 0.893", "H -1.970 0.069 1.357", "H 1.417 1.415 1.167", "H 1.051 -1.973 3.505", "H -3.284 1.572 -2.282", "H -2.922 3.071 -2.094"], "saddle 2": ["O -0.641 -3.808 -0.484", "Y -0.361 -1.713 -0.552", "O -2.299 -1.210 0.741", "O -1.558 -1.634 -2.627", "O -0.442 0.590 -0.804", "Hf -0.300 2.143 0.673", "O -0.355 3.383 -0.971", "O -0.408 3.741 1.931", "O -2.067 1.301 1.368", "O 1.117 1.124 1.875", "O 1.860 1.838 0.806", "O 3.067 0.205 -0.504", "O 0.817 -1.461 1.491", "O 1.669 -1.520 -1.500", "H -0.881 -4.738 -0.538", "H -2.513 -1.756 1.511", "H -1.581 -2.408 -3.212", "H -1.482 -0.861 -3.209", "H -0.150 4.321 -0.856", "H -0.722 4.638 1.763", "H -2.443 1.612 2.203", "H -0.192 0.870 -1.696", "H -2.278 -0.248 1.059", "H 3.711 -0.224 0.080", "H 0.997 -0.483 1.653", "H 0.382 -1.789 2.292", "H 2.198 -2.305 -1.700", "H 2.424 1.012 0.173", "H 2.430 -0.621 -0.967"], "intermediate 2": ["O 0.080 1.056 -3.454", "Y 0.710 0.296 -1.599", "O 1.588 2.165 -0.485", "O -0.176 -1.848 -2.053", "O -1.054 0.726 -0.249", "Hf -1.183 0.822 1.915", "O -3.208 0.980 1.498", "O -1.495 1.350 3.862", "O 0.160 2.420 1.621", "O 0.308 -0.623 2.304", "O -1.041 -1.256 2.149", "O -0.890 -3.043 0.193", "O 2.900 -0.156 -2.478", "O 1.702 -0.984 0.158", "H -0.127 1.255 -4.372", "H 2.534 2.190 -0.279", "H -0.495 -2.333 -1.233", "H -0.881 -1.920 -2.714", "H -3.830 0.964 2.238", "H -2.207 1.885 4.233", "H 0.584 2.809 2.398", "H -1.914 0.606 -0.678", "H 1.083 2.320 0.396", "H -0.959 -2.357 0.924", "H 3.500 -0.793 -2.060", "H 3.063 -0.216 -3.432", "H 1.838 -1.932 0.009", "H -1.751 -3.485 0.175", "H 1.160 -0.902 1.015"], "saddle 3": ["O 2.100 -2.607 -1.315", "Y 0.755 -1.631 -0.029", "O -0.913 -1.092 -1.599", "O -0.580 -3.640 0.304", "O 1.556 0.415 0.133", "Hf -0.700 2.619 -0.492", "O 1.034 3.524 -1.136", "O -1.671 4.331 -0.045", "O -1.821 1.237 0.661", "O -1.897 2.337 -2.166", "O -0.734 1.392 -2.190", "O 0.560 2.322 1.416", "O -0.762 -0.882 1.649", "O 1.956 -2.438 1.893", "H 2.705 -3.158 -1.820", "H -0.949 -0.104 -1.861", "H -1.539 -3.550 0.427", "H -0.465 -4.380 -0.313", "H 1.808 3.016 -1.415", "H -1.450 -1.475 1.984", "H -2.669 1.000 0.258", "H 2.322 0.704 -0.382", "H -0.945 -1.602 -2.422", "H 0.053 1.978 2.168", "H -2.339 4.764 -0.593", "H -1.237 -0.041 1.302", "H 1.821 -1.985 2.742", "H 1.086 1.510 1.027", "H 2.915 -2.564 1.813"], "the products' complex": ["O -1.241 -3.312 1.926", "Y -0.264 -1.957 0.640", "O 1.862 -2.897 1.355", "O -1.912 -0.856 -0.336", "O -0.219 -3.583 -1.125", "Hf 0.032 2.903 -0.553", "O 0.556 1.352 -1.881", "O -1.335 4.368 -1.008", "O -1.810 1.625 -0.426", "O 0.969 2.002 1.104", "O 0.072 3.140 1.503", "O 1.576 4.093 -1.151", "O 0.022 -0.153 2.082", "O 1.288 -0.864 -0.773", "H -1.513 -4.064 2.460", "H 2.664 -2.354 1.292", "H -2.464 -1.214 -1.045", "H -1.860 0.560 -0.406", "H 1.182 1.596 -2.577", "H 0.379 0.735 1.701", "H -2.534 1.958 0.124", "H -0.144 -3.281 -2.045", "H 1.910 -3.338 2.219", "H 2.488 3.772 -1.171", "H -1.129 5.309 -0.924", "H -0.675 0.069 2.717", "H 1.950 -1.308 -1.322", "H -0.875 -4.299 -1.134", "H 1.024 -0.001 -1.247"], "saddle 4": ["O -2.038 -3.211 0.984", "Y -1.186 -1.374 0.456", "O -1.131 -1.438 -1.903", "O 0.934 -2.382 -0.015", "O -0.592 0.934 -0.338", "Hf 1.574 1.264 -0.998", "O 3.466 1.952 -1.301", "O 1.719 1.129 1.074", "O 0.812 2.975 -1.819", "O 1.045 -0.116 -2.504", "O 2.096 -0.686 -1.597", "O -1.829 2.050 1.411", "O 0.107 -0.533 2.245", "O -2.893 -0.116 1.286", "H -2.577 -3.965 1.240", "H -0.289 -0.959 -2.214", "H 1.430 -1.755 -0.642", "H 1.518 -2.516 0.746", "H -1.152 1.068 -1.120", "H 2.587 1.271 1.477", "H 1.253 3.428 -2.550", "H 0.609 -1.183 2.760", "H 4.218 1.346 -1.253", "H -2.450 1.079 1.444", "H -1.112 1.588 0.489", "H 0.790 0.117 1.862", "H -1.132 -2.309 -2.328", "H -3.392 -0.417 2.058", "H -2.385 2.756 1.048"], "intermediate 3": ["O 3.394 -1.478 1.375", "Y 1.759 -0.547 0.453", "O 0.976 0.762 2.261", "O 0.272 -2.192 1.382", "O -0.077 1.004 -0.421", "Hf -2.342 0.405 0.020", "O -4.300 0.394 0.500", "O -1.578 1.160 1.799", "O -2.688 1.697 -1.518", "O -1.791 -1.267 -1.135", "O -2.024 -1.646 0.299", "O 1.013 1.154 -2.782", "O 0.782 -1.733 -1.368", "O 2.876 0.608 -1.056", "H 4.186 -1.860 1.763", "H -0.020 0.930 2.196", "H 0.168 -2.157 2.344", "H -0.649 -2.024 0.992", "H 0.089 1.879 -0.033", "H -2.183 1.305 2.540", "H -2.121 1.785 -2.296", "H -0.220 -1.581 -1.349", "H -4.671 -0.201 1.167", "H 1.856 0.990 -2.241", "H 0.182 1.100 -1.395", "H 1.078 -1.394 -2.227", "H 1.149 0.432 3.156", "H 3.793 0.422 -1.298", "H 1.089 2.054 -3.133"], "saddle 5": ["O -0.697 -3.538 1.658", "Y 0.016 -1.710 0.906", "O -1.125 -1.657 -1.164", "O 0.988 -1.143 3.023", "O 0.694 0.545 0.390", "Hf -0.832 2.331 -1.329", "O -1.599 3.821 -2.417", "O -0.112 3.185 0.387", "O 0.780 1.821 -2.406", "O -2.384 1.343 -0.317", "O -2.109 0.708 -1.646", "O 2.660 -0.072 -1.363", "O -1.888 -0.411 1.518", "O 1.871 -2.226 -0.154", "H -1.043 -4.318 2.100", "H -0.606 -1.918 -1.939", "H 1.686 -0.469 3.061", "H 1.268 -1.852 3.623", "H -2.312 4.399 -2.110", "H -0.685 3.388 1.139", "H 1.443 1.138 -2.190", "H 1.521 0.540 -0.152", "H -1.512 -0.744 -1.378", "H 2.461 -0.984 -0.960", "H -2.123 0.279 0.809", "H -2.706 -0.886 1.725", "H 2.128 -3.106 -0.459", "H 3.592 0.114 -1.180", "H 0.626 1.420 0.824"], "intermediate 4": ["O -1.774 -0.116 -1.820", "Y -0.417 1.571 -1.495", "O -0.761 3.330 -2.639", "O 1.221 0.585 -2.879", "O 0.963 0.701 0.086", "Hf 1.322 -1.386 0.533", "O 3.175 -1.038 1.251", "O 1.655 -1.563 -1.517", "O 1.412 -3.362 0.969", "O -0.892 -1.826 -0.238", "O -1.879 -1.873 0.819", "O -1.592 2.407 0.367", "O 0.108 -0.965 2.236", "O -0.893 1.444 2.728", "H -2.739 -0.071 -1.842", "H -0.481 4.244 -2.766", "H 1.443 -0.309 -2.443", "H 1.004 0.404 -3.805", "H 3.629 -0.190 1.151", "H 1.419 -2.381 -1.976", "H 0.710 -4.017 1.075", "H -1.322 -1.509 1.571", "H -1.304 -1.120 -0.921", "H -1.359 2.067 1.283", "H -1.790 3.351 0.455", "H 1.015 1.263 0.874", "H 0.285 -1.493 3.029", "H -0.519 0.525 2.583", "H -1.640 1.327 3.333"]}, "run_times": ["search by a learned potential (OrbMol-v2) plus a model of solvation (29 atoms): 983 s on 32 vCPUs (Intel Xeon).", "convergence of saddles, with the descents to their ends, by B3LYP-D4 in C-PCM water, in PySCF, 19 runs (29 atoms): 561 to 2,056 s each on 16 vCPUs (AMD EPYC, Intel Xeon).", "relaxation of the lowest candidates by B3LYP-D4 in C-PCM water, in PySCF, 11 runs (29 atoms): 249 to 1,178 s each on 16 vCPUs (AMD EPYC, Intel Xeon).", "search by a learned potential (OrbMol-v2) plus a model of solvation, 5 runs (13 to 29 atoms): 121 to 3,949 s each on 16 vCPUs (AMD EPYC).", "vibrations by B3LYP-D4 in C-PCM water, in PySCF, 11 runs (29 atoms): 813 to 1,654 s each on 32 vCPUs (AMD EPYC, Intel Xeon).", "def2-TZVPD single points in PySCF, in four functionals in SMD water, and in ωB97M-V also in C-PCM and a vacuum, 17 runs (29 atoms): 888 to 1,557 s each on 8 vCPUs (AMD EPYC, Intel Xeon).", "relaxation of the lowest candidates by B3LYP-D4 in C-PCM water, in PySCF (16 atoms): 444 s on 8 vCPUs (AMD EPYC).", "vibrations by B3LYP-D4 in C-PCM water, in PySCF (16 atoms): 300 s on 16 vCPUs (AMD EPYC).", "relaxation of the lowest candidates by B3LYP-D4 in C-PCM water, in PySCF, 4 runs (4 to 13 atoms): 19 to 188 s each on 4 vCPUs (AMD EPYC).", "vibrations by B3LYP-D4 in C-PCM water, in PySCF, 4 runs (4 to 13 atoms): 13 to 196 s each on 4 vCPUs (AMD EPYC, Intel Xeon).", "search by a learned potential (OrbMol-v2) plus a model of solvation, 3 runs (4 to 10 atoms): 60 to 349 s each on 4 vCPUs (AMD EPYC).", "def2-TZVPD single points in PySCF, in four functionals in SMD water, and in ωB97M-V also in C-PCM and a vacuum, 5 runs (4 to 16 atoms): 22 to 366 s each on 4 vCPUs (AMD EPYC, Intel Xeon)."]}